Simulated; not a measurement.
{"step": "CH3C(CH2)(CH3)N* → CH3C(CH2)CH3* + N*", "covered_by": "B*, 26 in the cell, or 23.2 a nm²", "face": "Mo(110)", "about": "Part of a network of reactions for the thermal atomic layer deposition of Mo on itself. The slab was cut from the crystal at rev-vdW-DF2's lattice (a = 3.149 Å), and is 6.7 Å thick, with its lowest 50% of atoms held. In rev-vdW-DF2's tests of this slab with Cl, CO and an adatom, a finer k-mesh than the energies' moved an energy of adsorption by up to 0.03 eV (1.5%), a wider cell (where the site was the same) by 0.02 eV (0.8%), and more held layers by 0.02 eV (0.9%), where the percentages are of those energies' mean size. ", "method": "Plane-wave PAW DFT in our DFT code. rev-vdW-DF2 made the structures and vibrations, from starts that learned potentials proposed, and r²SCAN+rVV10, optB88-vdW and RPBE are single points on those structures. optB88-vdW is close kin to rev-vdW-DF2, so their agreement shows little. RPBE has no dispersion, so it binds large fragments too weakly, to the slab and to each other. A star marks what is adsorbed. Energies are electronic, with no zero-point energy unless they say so. PET-MAD ran with D3 dispersion. The slab is Mo64, with its lowest 32 atoms held, in a cell of 1.12 nm² by 25 Å, with a dipole correction. Its k-mesh is 2×2 shifted for structures and 3×3 for energies, which are extrapolated from a Gaussian smearing of 0.2 eV. Each energy had a search for lower electronic states. rev-vdW-DF2's also tested for a magnet, and the other methods have spin only where it found one. In a bond or a structure the slab's atoms are marked (s) and the layer's (l), and z is from the slab's highest atom under the layer alone. Atoms count as bonded within 1.22 times the sum of their covalent radii plus 0.1 Å, and hollows of different stacking aren't told apart. Wavenumbers are with the slab held still, so by the reduced mass the stretch of a bond to one of its atoms is too low, by up to about half where that atom is much the lighter. The layer is held still too, so the stretch of a heavy atom's bond to one of its light atoms can be several times too low. The layer serves as the surface. Its atoms stay near their places in the lowest arrangement found in which all touch the slab, and none of the slab's moves by over about 1.8 Å. Each energy is taken against that layer alone. Whatever the equation names is added to the whole layer. Whether such a layer would form, or last at a process's temperature, isn't tested here. Each reactant and product is at its lowest found, in a cell of its own with the whole layer.", "the_layer_alone_in_rev-vdW-DF2": {"copies_by_their_bonds": {"B to 3 Mo": 22, "B to 4 Mo": 4}, "contacts_of_bonding_length_between_copies": {"B–B": 40}}, "search": "The learned potential PET-MAD began 18 scans and 40 guesses with the bonds half made, and refined the lowest. DFT tried 2 of its lowest paths, and a lower one may exist. Moves between sites are taken to be faster than the step.", "known_errors": ["Against 15 barriers of small molecules on Ru, Rh, Ir and NiAl, derived from measurements (three are those of functionals that match molecular beams, one of them RPBE), the mean absolute error was 0.41 eV (46% of the mean size) in rev-vdW-DF2, 0.50 (55%) in r²SCAN+rVV10, 0.35 (39%) in optB88-vdW and 0.16 (18%) in RPBE. On average rev-vdW-DF2 put the 7 from the gas 0.56 eV (77%) too low, the 5 splittings on the surface 0.29 eV (31%) too low and the 3 recombinations 0.28 eV (22%) too high. In rev-vdW-DF2, 29 differences between them of over 0.2 eV (0.87 on average) were 58% off, and 86% had the right sign. So rev-vdW-DF2 missed our pass mark (0.2 eV and 25%, with differences under 50% off and 85% right in sign). RPBE met it. Trends between faces are barely tested. No measured case had a halogen, a precursor or a large ligand, or was on Mo or a silicide.", "That check is of clean faces. Among spectators only two values were checked, water's binding among O on Ru and CO's barrier to burning among O on Rh (with 0.44 of a layer, against the measured 0.5), and the mean absolute error was 0.18 eV (20% of the mean size) in rev-vdW-DF2, 0.33 (37%) in r²SCAN+rVV10, 0.18 (21%) in optB88-vdW and 0.27 (30%) in RPBE. These are too few for a pass.", "A lower arrangement may exist. A fragment that is no step's reactant has seldom had such a start.", "Of 161 random states and tops on covered faces, a search twice as long from another seed found one lower by over 0.1 eV for 29 (18%), by 1.12 eV at most, and only a higher one for 25. It found one for 1 of the 2 that had none.", "In 14 random cases with no spin in the narrower cells, VASP's r²SCAN+rVV10 gave the saddles' heights over their two ends within 0.008 eV of this program's on average (1.0% of their mean size), and 0.04 eV at worst."], "outcome": "The top is a saddle that was converged on DFT's forces, with a negative curvature along its mode. DFT relaxations from its two sides gave the structures before and after it. Those could stop at 0.05 eV/Å, so either may be a shelf and no true minimum.", "top_above_the_reactants_eV": {"covered": {"rev-vdW-DF2": 1.11, "r²SCAN+rVV10": 1.2, "optB88-vdW": 1.05, "RPBE": 1.15, "range": "0.15 eV, 13% of their mean size (0.15 eV without RPBE)"}, "clean": {"rev-vdW-DF2": 0.66, "r²SCAN+rVV10": 0.67, "optB88-vdW": 0.67, "RPBE": 0.68}}, "top_above_the_products_eV": {"covered": {"rev-vdW-DF2": 1.39, "r²SCAN+rVV10": 1.48, "optB88-vdW": 1.33, "RPBE": 1.3, "range": "0.18 eV, 13% of their mean size (0.15 eV without RPBE)"}, "clean": {"rev-vdW-DF2": 1.03, "r²SCAN+rVV10": 1.11, "optB88-vdW": 1.02, "RPBE": 1.05}}, "reaction_energy_eV": {"covered": {"rev-vdW-DF2": -0.28, "r²SCAN+rVV10": -0.28, "optB88-vdW": -0.28, "RPBE": -0.15, "range": "0.13 eV, 53% of their mean size (0.00 eV without RPBE)", "signs": "agree"}, "clean": {"rev-vdW-DF2": -0.36, "r²SCAN+rVV10": -0.44, "optB88-vdW": -0.36, "RPBE": -0.37}}, "rise_of_the_top_from_the_clean_face_eV": {"rev-vdW-DF2": 0.85, "r²SCAN+rVV10": 1.17, "optB88-vdW": 0.66, "RPBE": 0.89, "range": "0.51 eV, 57% of their mean size (0.51 eV without RPBE)", "signs": "agree"}, "rates": {"about": "By transition-state theory, at kT/h over the highest in free energy of the top and the two sides, with no tunnelling, diffusion or count of equivalent paths. Where two fragments meet, a constant is per site, and is to be multiplied by both coverages. The adsorbate's atoms vibrate harmonically on a rigid slab, with imaginary modes and those under 50 cm⁻¹ raised to that, which understates the entropy of what is loosely bound. They leave out the layer's own vibrations and the entropy of its arrangements.", "°C": [200, 300, 400], "forward": {"rev-vdW-DF2_zero_point_change_to_the_top_eV": -0.11, "rev-vdW-DF2_prefactor_over_the_top_at_300_°C_per_s": "2.2e+13", "log10_rate_constant_per_s": {"rev-vdW-DF2": [2.5, 4.5, 5.9], "r²SCAN+rVV10": [1.6, 3.7, 5.2], "optB88-vdW": [3.2, 5.1, 6.4], "RPBE": [2.1, 4.2, 5.6], "range": [1.6, 1.4, 1.2], "range_without_RPBE": [1.6, 1.4, 1.2]}}, "backward": {"rev-vdW-DF2_zero_point_change_to_the_top_eV": -0.05, "rev-vdW-DF2_prefactor_over_the_top_at_300_°C_per_s": "1.3e+13", "log10_rate_constant_per_s": {"rev-vdW-DF2": [-1.2, 1.3, 3.1], "r²SCAN+rVV10": [-2.1, 0.6, 2.5], "optB88-vdW": [-0.5, 1.9, 3.6], "RPBE": [-0.3, 2.1, 3.8], "range": [1.8, 1.5, 1.3], "range_without_RPBE": [1.6, 1.3, 1.1]}}}, "in_rev-vdW-DF2": {"apart": {"CH3C(CH2)(CH3)N*": "C to 1 B; N to 2 B and 1 Mo", "CH3C(CH2)CH3*": "C to 1 B (×2)", "N*": "N to 2 B and 2 Mo"}, "along_the_path": {"before": {"eV_against_the_top_on_the_structures_mesh": -0.63, "parting_C4–N13_Å": 1.55, "bonded": "C to 1 B; N to 2 B and 1 Mo"}, "top": {"eV_against_the_top_on_the_structures_mesh": 0.0, "parting_C4–N13_Å": 2.45, "bonded": "C to 1 B; N to 2 B and 1 Mo"}, "after": {"eV_against_the_top_on_the_structures_mesh": -0.42, "parting_C4–N13_Å": 3.52, "bonded": "C to 1 B; N to 2 B and 2 Mo"}}, "at_the_top": {"bonds_to_the_slab_Å": {"C1–B(l)": [1.68], "N13–B(l)": [1.37, 1.46], "N13–Mo(s)": [2.22]}, "own_bonds_Å": {"C1–C4": 1.48, "C4–C5": 1.48, "C4–C9": 1.48}, "bader_charge_e": -1.84, "bader_charges_e": {"C1": -0.42, "C4": 0.06, "C5": 0.03, "C9": 0.02, "N13": -1.85}, "work_function_eV": {"the_layer_alone": 5.95, "with_it": 4.64}, "wavenumbers_cm-1": "96i 93 131 179 199 216 233 264 398 407 429 499 597 761 792 846 947 973 990 996 1088 1124 1236 1295 1331 1344 1385 1390 1417 1419 1434 2881 2885 2897 2953 2973 2983 3041 3046", "structure_Å": "C1 0.00 0.00 3.22; H2 0.87 0.55 3.63; H3 0.05 -1.05 3.55; C4 -1.23 0.61 3.78; C5 -2.21 -0.28 4.44; H6 -2.42 -1.19 3.85; H7 -1.75 -0.61 5.39; H8 -3.15 0.23 4.68; C9 -1.16 2.02 4.23; H10 -2.14 2.45 4.45; H11 -0.56 2.03 5.16; H12 -0.61 2.67 3.52; N13 -2.92 1.28 2.14; B(l) 0.38 -0.10 1.58; Mo(s) -3.02 0.39 0.12; B(l) -4.34 0.93 2.07; B(l) -2.37 2.31 1.43"}}, "run_times": ["a search for a fragment's layers with the learned potential PET-MAD (90 atoms): 1,291 s on 16 vCPUs (AMD EPYC).", "anneals by molecular dynamics, and relaxations with a learned potential, and not DFT (90 atoms): 108 s on one shared H100.", "relaxations with a learned potential, and not DFT (90 atoms): 1 s on one shared H100.", "rev-vdW-DF2 relaxation of a slab in our DFT code, 5 runs (90 atoms): 45 to 185 s each on 16 vCPUs (AMD EPYC, Intel Xeon).", "rev-vdW-DF2 single point on a slab in our DFT code, with a search for lower electronic states, 4 runs (90 to 103 atoms): 34 to 449 s each on 16 vCPUs (AMD EPYC, Intel Xeon).", "a search for a fragment's poses with the learned potential PET-MAD (103 atoms): 672 s on 16 vCPUs (Intel Xeon).", "a search for a step's saddles with the learned potential PET-MAD (103 atoms): 1,325 s on 16 vCPUs (Intel Xeon).", "rev-vdW-DF2 search for a saddle and its ends in our DFT code, with the learned potential PET-MAD choosing the steps (103 atoms): 672 s on 16 vCPUs (AMD EPYC).", "r²SCAN+rVV10 single point on a slab in our DFT code, with a search for lower electronic states, 2 runs (90 to 103 atoms): 268 to 409 s each on 16 vCPUs (Intel Xeon).", "optB88-vdW single point on a slab in our DFT code, with a search for lower electronic states, 2 runs (90 to 103 atoms): 79 to 82 s each on 16 vCPUs (AMD EPYC, Intel Xeon).", "RPBE single point on a slab in our DFT code, with a search for lower electronic states, 2 runs (90 to 103 atoms): 146 to 173 s each on 16 vCPUs (Intel Xeon).", "rev-vdW-DF2 force constants of an adsorbate by finite differences in our DFT code, 3 runs (103 atoms): 411 to 1,182 s each on 16 vCPUs (AMD EPYC, Intel Xeon)."]}